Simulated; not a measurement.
{"formula": "NiPt2Cu5", "space_group": "Pbam", "property": "electric field gradients and quadrupole couplings", "method": {"name": "r²SCAN", "program": "our DFT code", "known_error": "These runs use our DFT code's usual PAW data, as the ground state did."}, "notes": ["The gradients are for atoms at rest. Vzz is the tensor's principal value of largest size. A coupling is the size of eQVzz/h, for the isotope's tabulated quadrupole moment Q (Stone, IAEA, INDC(NDS)-0833, 2021). A site's number counts its element's sites in the structure's order.", "Spin–orbit coupling is left out, which can move the gradients at and beside Pt. In our tests it moved some heavy elements' by next to nothing, and Bi's in Bi₂Se₃ by over half.", "We haven't compared a gradient at Pt with measurement, so the known error doesn't cover it.", "The gradients are those of the magnetic state, whose order, uneven filling of the orbitals or slight distortion can give a site a gradient or an asymmetry that the structure's symmetry forbids. Where it makes a site's atoms differ, the largest is given. An NQR line leaves out the hyperfine field of that order, which would split it.", "The remaining notes are on the crystal's structure and ground state.", "r²SCAN can give a metal moments that are too large, or that the real one lacks, and can choose the wrong order."], "caution": "Some of these results are doubtful; see the notes after them.", "structure": {"cell": {"a": 5.198, "b": 10.409, "c": 3.667}, "sites": [["Ni", "2a", 0, 0, 0], ["Pt", "4h", 0.2474, 0.124, 0.5], ["Cu", "2c", 0, 0.5, 0], ["Cu", "4g", 0.0012, 0.7512, 0], ["Cu", "4h", 0.2484, 0.3747, 0.5]], "relaxed_in": "r²SCAN", "starting_structure": "a calculated one from the Alexandria database"}, "values": {"sites": {"Ni": {"Vzz_1e21_V_per_m2": -3.8, "asymmetry": 0.33, "isotope": "61Ni", "quadrupole_coupling_size_MHz": 14.9, "highest_NQR_line_MHz": 7.57}, "Pt": {"Vzz_1e21_V_per_m2": -1.19, "asymmetry": 0.57, "Vzz_axis": "at 87° to its shortest bond (to Ni)"}, "Cu1": {"Vzz_1e21_V_per_m2": 2.53, "asymmetry": 0.04, "isotope": "63Cu", "quadrupole_coupling_size_MHz": 13.5, "highest_NQR_line_MHz": 6.73}, "Cu2": {"Vzz_1e21_V_per_m2": 2.37, "asymmetry": 0.0, "isotope": "63Cu", "quadrupole_coupling_size_MHz": 12.6, "highest_NQR_line_MHz": 6.3}, "Cu3": {"Vzz_1e21_V_per_m2": 2.47, "asymmetry": 0.07, "isotope": "63Cu", "quadrupole_coupling_size_MHz": 13.1, "highest_NQR_line_MHz": 6.56}}}, "ground_state": {"method": "r²SCAN", "program": "our DFT code", "energy_above_hull_meV_per_atom": 28, "magnetic_order": "ferromagnetic", "kind_of_order_is_decided_in_this_method": false}, "notes_on_the_results": {"notes": ["At Pt, a coarser mesh of k-points changes the gradient by 14%.", "By Löwdin's projections in our DFT code, Pt's d orbitals hold 9.25 electrons, and dxy + dx²−y² − (dxz + dyz)/2 − dz² is −0.03, with z along the axis of Vzz. These counts move charge from anions to cations, so they compare only between sites with like neighbours, and to about 0.03 electron. A positive imbalance makes Vzz more positive, but uneven p orbitals, which aren't counted, often outweigh it.", "The gradient at Pt is what is left of large parts that cancel.", "The gradient at Ni is less sure than the known error says. In our repeats of gradients over 0.3 × 10²¹ V/m² that passed our other checks, our DFT code's and VASP's sizes differed by over a quarter at 17 of 48 sites of Ni, against 4% of the sites of most other elements.", "At Ni, Cu1, Cu2 and Cu3, a coarser mesh of k-points may change the gradient by up to a quarter, or by 0.04 × 10²¹ V/m² where it is small.", "The remaining notes are on the crystal's structure and ground state.", "The magnetic order is undecided, since the lowest states are too close to rank with confidence."]}, "run_times": {"this_property": ["Our DFT code, r²SCAN single point with electric field gradients (16 atoms, 936 k-points, spin-polarised): 98 s on 16 vCPUs (Intel Xeon).", "Our DFT code, r²SCAN single point with electric field gradients on a coarser k-mesh as a check (16 atoms, 448 k-points, spin-polarised): 79 s on 16 vCPUs (Intel Xeon).", "Our DFT code, r²SCAN single point (16 atoms, 448 k-points, spin-polarised): 65 s on 16 vCPUs (AMD EPYC).", "Together these used 65 vCPU-minutes."]}}